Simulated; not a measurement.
{"formula": "Y2PtAuAl4", "space_group": "Amm2", "property": "relaxed structure and formation energy", "method": {"name": "r²SCAN", "program": "our DFT code", "known_error": "On alloys and other crystals with few anions or none in our tests, it missed measured formation enthalpies by 0.05 eV per atom and volumes by 1.5% on average. Its competing phases and elements may have used one too. Put on one zero, their energies agreed within 0.13 meV per atom in nine of ten, but about one magnetic run in fifty ended in another state."}, "notes": ["A learned potential took the relaxation's first steps, and DFT finished it. No distortion of lower symmetry was looked for, except any that an order of spins or orbitals brings, so the crystal may be unstable against one.", "The values with spin–orbit coupling rest on a further run, with no atom moved. All the others leave it out. In our tests on six compounds, our DFT code and VASP differed by 0.01 eV per atom on average in the coupling's effect on the formation energy.", "The hull is built from a list of measured and predicted phases of these elements, in the same method. Most of those were relaxed by a learned potential and then loosely by DFT, which in a few left the potential's cell as it was.", "In our tests the cohesive energies of 22 transition metals missed by 0.4 eV per atom on average, and a compound carries its elements' errors in proportion.", "The states at the Fermi level are averaged over about 0.1 eV.", "A label such as Y1 counts that element's sites, in the structure's order.", "The formation energy is relative to hcp Y (ferromagnetic in r²SCAN, unlike the real metal; the moments lower that metal by about 40 meV per Y atom), fcc Pt, fcc Au and fcc Al.", "Our list of phases has no other structure of this formula, so none was compared."], "structure": {"cell": {"a": 6.857, "b": 4.329, "c": 10.29}, "sites": [["Y", "2a", 0, 0, 0], ["Y", "2b", 0.5, 0, 0.1487], ["Pt", "2a", 0, 0, 0.2826], ["Au", "2b", 0.5, 0, 0.8643], ["Al", "4c", 0.1925, 0, 0.7131], ["Al", "4c", 0.2992, 0, 0.4338]], "relaxed_in": "r²SCAN", "before_relaxation": {"source": "a calculated one from the Open Quantum Materials Database", "space_group": "Amm2", "cell": {"a": 6.871, "b": 4.359, "c": 10.301}, "sites": [["Y", "2a", 0, 0, 0], ["Y", "2b", 0.5, 0, 0.1498], ["Pt", "2a", 0, 0, 0.2837], ["Au", "2b", 0.5, 0, 0.8645], ["Al", "4c", 0.1928, 0, 0.7112], ["Al", "4c", 0.2984, 0, 0.4373]]}}, "values": {"formation_energy_eV_per_atom": -0.914, "energy_above_hull_meV_per_atom": 9, "cohesive_energy_eV_per_atom": 4.88, "band_gap_eV": 0.0, "states_at_fermi_level_per_eV_per_atom": 0.23, "unenhanced_sommerfeld_coefficient_mJ_per_K2_per_mol_of_atoms": 0.54, "density_g_per_cm3": 7.37, "volume_Å3_per_atom": 19.09, "magnetic_order": "none", "formation_energy_with_spin_orbit_eV_per_atom": -0.927, "band_gap_with_spin_orbit_eV": 0.0, "states_at_fermi_level_with_spin_orbit_per_eV_per_atom": 0.23, "dimensions_of_bonding": 3, "is_polar": true, "nearest_neighbours_Å": {"Pt–Al": 2.58, "Au–Al": 2.62, "Y–Pt": 2.91, "Y–Au": 2.93}, "neighbours": {"Y1": "3 Pt (1 at 2.91 and 2 at 3.11 Å), 10 Al (4 at 3.06, 2 at 3.23 and 4 at 3.35 Å), 2 Au at 3.70 Å and 2 Y at 3.75 Å", "Y2": "3 Au (1 at 2.93 and 2 at 3.10 Å), 10 Al (4 at 3.09, 2 at 3.24 and 4 at 3.39 Å), 2 Pt at 3.69 Å and 2 Y at 3.75 Å", "Pt": "6 Al (2 at 2.58 and 4 at 2.63 Å) and 3 Y (1 at 2.91 and 2 at 3.11 Å)", "Au": "6 Al (2 at 2.62 and 4 at 2.66 Å) and 3 Y (1 at 2.93 and 2 at 3.10 Å)", "Al1": "1 Au at 2.62 Å, 2 Pt at 2.63 Å, 4 Al (1 at 2.64, 1 at 2.97 and 2 at 3.22 Å) and 5 Y (2 at 3.09, 1 at 3.23 and 2 at 3.35 Å)", "Al2": "1 Pt at 2.58 Å, 2 Au at 2.66 Å, 4 Al (1 at 2.75, 1 at 2.97 and 2 at 3.22 Å) and 5 Y (2 at 3.06, 1 at 3.24 and 2 at 3.39 Å)"}, "lowest_mixture_of_other_formulas": [{"formula": "YAuAl", "space_group": "Pnma", "share_of_atoms": 0.375, "formation_energy_eV_per_atom": -0.885, "structure_is_from": "the Materials Project"}, {"formula": "Y4Pt9Al24", "space_group": "P-1", "share_of_atoms": 0.289, "formation_energy_eV_per_atom": -0.993, "structure_is_by_analogy": true}, {"formula": "YPtAl2", "space_group": "Cmcm", "share_of_atoms": 0.219, "formation_energy_eV_per_atom": -1.08, "structure_is_by_analogy": true}, {"formula": "YAl2", "space_group": "Fd-3m", "share_of_atoms": 0.117, "formation_energy_eV_per_atom": -0.581, "structure_is_from": "the Materials Project"}], "energy_above_that_mixture_meV_per_atom": 9}, "notes_on_the_results": {"notes": ["No lower state came from starting with parallel spins."]}, "run_times": {"relaxation_and_ground_state": ["The learned potential PET-MAD, first guess at the structure, which DFT may not use (8 atoms): 17 s on 4 vCPUs (AMD EPYC).", "Our DFT code, r²SCAN single point, 5 runs (8 atoms): from 12 s (240 k-points, light settings) to 25 s (576 k-points) on 4 vCPUs (AMD EPYC), summing to 1.7 min.", "Our DFT code, r²SCAN relaxation (8 atoms, 240 k-points, 6 steps): 14 s on 16 vCPUs (AMD EPYC).", "Our DFT code, r²SCAN single point with band energies (8 atoms, 288 k-points, bands at 262 k-points): 14 s on 16 vCPUs (AMD EPYC).", "Our DFT code, r²SCAN single point with density of states (8 atoms, 144 k-points, 1,152-point k-mesh for the density of states): 10 s on 16 vCPUs (AMD EPYC).", "Our DFT code, r²SCAN+SOC single point with density of states (8 atoms, 144 k-points, 1,152-point k-mesh for the density of states): 28 s on 16 vCPUs (AMD EPYC).", "Together these used 25 vCPU-minutes."]}}